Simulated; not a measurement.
{"formula": "Al2O3", "space_group": "R-3c", "property": "point defect", "of": {"defect": "Hf on Al's site"}, "method": {"name": "HSE06 supercell at one k-point, with the atoms relaxed from where r²SCAN left them after a search in PBEsol, and corrected for its size, with r²SCAN's changes of energy in a larger supercell of 190 atoms", "program": "VASP 6.6.1, with our DFT code for the band gap and the permittivities, and pydefect 0.10.1 for the correction", "known_error": "Twenty donors' levels were 0.13 eV from measured ones on average, but the eight deeper than 0.1 eV were 0.3 off and the worst 1.2; those tests had no larger supercell and no relaxation in the hybrid. This method failed a later check on impurities of many sorts, though it would have passed without the cases in Ge. It missed 11 of 52 measured levels, and we allowed at most a fifth. With each missed one put at a band edge, it was off by 17% of the gap on average, and a guess of mid-gap by 24%. That leaves out 54 more, which it hadn't settled or hadn't been run for. Of the 33 in hosts other than Ge it missed 2, and was off by 9%, against that guess's 24%."}, "notes": ["Charges from +1 to −3 were calculated, in a supercell of 80 atoms whose images lie 9.5 Å apart. There, at one mean-value k-point, away from Γ, VASP relaxed 23 defect structures with PBEsol, and then, with r²SCAN, the best at each charge that the defect held. A relaxation stops, often at its first step in the second functional, once it is predicted to gain under 4 meV more in the first or 8 meV in the second, and that gain is counted. One that runs out of steps may have up to 50 meV left. The size correction (after Kumagai and Oba) uses a static permittivity of 9.3 to 11.3 by axis.", "Only the nearest neighbours are listed, so longer bonds may be left out.", "The remaining notes are on the crystal's structure and ground state.", "The gap in r²SCAN is typically 20 to 30% too narrow, by our tests."], "caution": "Some of these results are doubtful; see the notes after them.", "values": {"host_band_gap_eV": 8.09, "stable_charges": [1, 0, -1, -3], "further_charges_may_be_stable": true, "transition_levels": [{"charges": "+1/0", "above_valence_band_eV": 6.8, "below_conduction_band_eV": 1.29}, {"charges": "0/-1", "above_valence_band_eV": 7.44, "below_conduction_band_eV": 0.65}, {"charges": "-1/-3", "above_valence_band_eV": 7.96, "below_conduction_band_eV": 0.14}], "capture_of_a_carrier": {"charge_before": 0, "captures": "hole", "zero_phonon_line_eV": 6.8, "relaxation_energy_eV": 1.07, "mean_phonon_energy_meV": 91, "huang_rhys_factor": 11.8, "classical_barrier_to_nonradiative_capture_eV": 7.71, "emission_peak_if_radiative_eV": 5.74, "emission_width_at_300_K_eV": 0.76}}, "structure": {"cell": {"a": 4.759, "c": 12.995}, "sites": [["Al", "12c", 0, 0, 0.1481], ["O", "18e", 0.3064, 0, 0.25]], "relaxed_in": "r²SCAN", "starting_structure": "a measured one from the Crystallography Open Database"}, "ground_state": {"method": "r²SCAN", "program": "our DFT code", "energy_above_hull_meV_per_atom": 0, "magnetic_order": "none"}, "notes_on_the_results": {"notes": ["VASP then relaxed the perfect cell and five of the defect's structures in HSE06, on the same lattice. The perfect cell's atoms hardly moved. The valence-band top is the perfect cell's highest level, moved by r²SCAN's step from its k-point to the true top, and the gap of 8.1 eV is HSE06's by our DFT code.", "With r²SCAN, VASP also relaxed the states that are stable or nearly so in a larger supercell, of 190 atoms whose images lie 12.7 Å apart, and corrected them likewise. That changed their energies by −0.01 eV at +1, −0.05 eV at 0, +0.01 eV at −1, +0.04 eV at −2 and −0.11 eV at −3. HSE06 wasn't run in that cell, and its energies at those charges are given the same changes.", "As the Fermi level rises through the gap, the defect's charge goes from +1 to 0, then −1, then −3. (+1/0) lies 6.80 eV above the valence-band top and 1.29 eV below the conduction-band bottom. (0/−1) lies 7.44 eV above the valence-band top and 0.65 eV below the conduction-band bottom. (−1/−3) lies 7.96 eV above the valence-band top and 0.14 eV below the conduction-band bottom. It takes more than one electron at once, but there the charge −2 lies 0.03 eV higher, so near that a negative U isn't shown.", "Counting from the valence-band top, the study from r²SCAN's energies, in the same gap, has (+1/0) at 6.88 eV; (0/−1) at 7.63 eV; (−1/−2) at 8.08 eV.", "At a charge of +1, it has 6 O at 1.96 to 2.10 Å, where Al had 6 O at 1.86 to 1.97 Å. At a charge of 0, with one unpaired electron and 88% of the atoms' spin on one Hf, it has 6 O at 2.00 to 2.16 Å, where Al had 6 O at 1.86 to 1.97 Å. At a charge of −1, it has 6 O at 2.01 to 2.21 Å, where Al had 6 O at 1.86 to 1.97 Å, and lies 0.3 Å off the site, and one Al atom has moved 0.9 Å towards the defect's site. At a charge of −3, it has 6 O at 1.96 to 2.29 Å, where Al had 6 O at 1.86 to 1.97 Å, and lies 0.3 Å off the site, and one Al atom has moved 1.2 Å towards the defect's site.", "The defect's own relaxation in HSE06 gained 0.01 eV at +1, 0.01 eV at 0, 0.03 eV at −1, 0.01 eV at −2 and 0.01 eV at −3.", "At a charge of 0 the defect can capture a hole from the valence-band top, which frees 6.80 eV. The atoms then move, by 1.0 amu^½ Å in mass-weighted distance, and give 1.07 eV to phonons, so the emission peaks at 5.74 eV. Of that relaxation, 0.50 eV is the correction for the cell's size, mostly for the ions' polarisation beyond it. The motion and its forces are only those within the cell. By the forces that set off that motion, the phonons' mean energy is 91 meV, and so the Huang–Rhys factor is 12. That makes the band 0.73 eV wide at half its height in the cold, and 0.76 eV at 300 K. The two states' parabolas cross 7.7 eV up, which is the classical barrier to capture without light. Any error in HSE06's gap passes into these energies. Stiff modes rule the phonons' mean energy, so the Huang–Rhys factor is a lower bound. In our one test, HSE06 put the emission of C in GaN 0.6 eV too low.", "Where Hf has a partly filled d or f shell, its levels are less sure, since its starting structures and spins are r²SCAN's, and a hybrid too can misplace such a shell. That near the conduction-band bottom, and at so high a charge, (−1/−3) may not lie in the gap at all, given the error of the correction for the cell's size.", "HSE06 often makes so wide a gap too narrow, by a few tenths of an eV or, in the widest, by over 2 eV, so levels may lie further from one edge or both than is given, and one just inside the true gap may be missed."]}, "run_times": {"this_property": ["Our DFT code, r²SCAN single point (10 atoms, 100 k-points): 6 s on 4 vCPUs (Intel Xeon).", "Our DFT code, HSE06 single point with band energies (10 atoms, 4×4×4 k-mesh, bands at 1 k-point): 9 s on 16 vCPUs (AMD EPYC).", "Our DFT code, r²SCAN single point with band energies (10 atoms, 6×6×6 k-mesh, bands at 4 k-points): 5 s on 4 vCPUs (Intel Xeon).", "Our DFT code, r²SCAN DFPT Γ-point phonons, permittivity and Born charges with their ground state (10 atoms, 100 k-points, 100-point k-mesh for the density and further k-points of its own for the field's response): 9 s on 16 vCPUs (AMD EPYC).", "pydefect, finite-size charge corrections, 34 runs: 2 to 4 s each on 4 vCPUs, summing to 84 s.", "Its runs, timed or not, include those on the perfect crystal, and the semilocal search for the defect's structures."]}}